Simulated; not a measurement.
{"formula": "AgCuCdSiSe4", "space_group": "I-4", "property": "point defect", "of": {"defect": "P on Si's site"}, "method": {"name": "HSE06 supercell at one k-point, with the atoms held where r²SCAN left them after a search in PBEsol, and corrected for its size", "program": "VASP 6.6.1, with our DFT code for the band gap and the permittivities, and pydefect 0.10.1 for the correction"}, "notes": ["Charges from +1 to −1 were calculated, in a supercell of 48 atoms whose images lie 10.8 Å apart. There, at one mean-value k-point, away from Γ, VASP relaxed eleven defect structures with PBEsol, and then, with r²SCAN, the best at each charge that the defect held. A relaxation stops, often at its first step in the second functional, once it is predicted to gain under 4 meV more in the first or 8 meV in the second, and that gain is counted. One that runs out of steps may have up to 50 meV left. The size correction (after Kumagai and Oba) uses a static permittivity of 10.1 to 11.6 by axis.", "Only the nearest neighbours are listed, so longer bonds may be left out.", "The remaining notes are on the crystal's structure and ground state.", "r²SCAN puts Cu's and Ag's filled d levels too high, so such a compound's gap is typically 0.6 to 1.1 eV too narrow, and can close."], "structure": {"cell": {"a": 5.832, "c": 11.269}, "sites": [["Ag", "2a", 0, 0, 0], ["Cu", "2b", 0, 0, 0.5], ["Cd", "2c", 0, 0.5, 0.25], ["Si", "2d", 0, 0.5, 0.75], ["Se", "8g", 0.2054, 0.2622, 0.6265]], "relaxed_in": "r²SCAN", "starting_structure": "a calculated one from the Open Quantum Materials Database"}, "values": {"host_band_gap_eV": 1.37, "stable_charges": [1, 0], "transition_levels": [{"charges": "+1/0", "above_valence_band_eV": 1.25, "below_conduction_band_eV": 0.12}]}, "ground_state": {"method": "r²SCAN", "program": "our DFT code", "energy_above_hull_meV_per_atom": 12, "magnetic_order": "none"}, "notes_on_the_results": {"notes": ["VASP then ran HSE06 on three of the defect's structures and on the perfect cell, with the atoms held. Those are the states that were stable in r²SCAN or might become so, and the hybrid hasn't tested any other charge. The valence-band top is the perfect cell's highest level, moved by r²SCAN's step from its k-point to the true top, and the gap of 1.4 eV is HSE06's by our DFT code.", "As the Fermi level rises through the gap, the defect's charge goes from +1 to 0. (+1/0) lies 1.25 eV above the valence-band top and 0.12 eV below the conduction-band bottom. No negative state was found to be stable in the gap (though the crossing (0/−1) lies only 0.13 eV inside the conduction band).", "Counting from the valence-band top, the study from r²SCAN's energies, in the same gap, has (+1/0) at 1.13 eV.", "At a charge of +1, it has 4 Se at 2.28 Å, where Si had 4 Se at 2.30 Å. At a charge of 0, with one unpaired electron and 75% of the atoms' spin on four Se and one P, it has 4 Se at 2.38 Å, where Si had 4 Se at 2.30 Å."], "on_the_method": {"known_error": "Twenty donors' levels were 0.13 eV from measured ones on average, but the eight deeper than 0.1 eV were 0.3 off and the worst 1.2."}}, "run_times": {"this_property": ["Our DFT code, r²SCAN single point (8 atoms, 4×4×4 k-mesh): 8 s on 4 vCPUs (AMD EPYC).", "Our DFT code, HSE06 single point with band energies (8 atoms, 75 k-points, bands at 1 k-point): 58 s on 16 vCPUs (AMD EPYC).", "Our DFT code, r²SCAN single point with band energies (8 atoms, 5×5×5 k-mesh, bands at 4 k-points): 15 s on 4 vCPUs (AMD EPYC).", "Our DFT code, r²SCAN DFPT Γ-point phonons, permittivity and Born charges with their ground state (8 atoms, 200 k-points, further k-points of its own for the field's response): 75 s on 16 vCPUs (AMD EPYC).", "pydefect, finite-size charge corrections, 13 runs: 2 to 3 s each on 4 vCPUs (AMD EPYC), summing to 34 s.", "Its runs, timed or not, include those on the perfect crystal, and the semilocal search for the defect's structures."]}}